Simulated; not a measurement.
{"title": "A matched pair for the selective deposition of HfO₂: HfCp(NMe₂)₃, with no inhibitor, on F-covered TiN and on SiO₂", "precursor": "HfCp(NMe₂)₃ [(cyclopentadienyl)tris(dimethylamido)hafnium]", "series": ["Selective deposition: HfCp(NMe₂)₃ [(cyclopentadienyl)tris(dimethylamido)hafnium], with no inhibitor, on two surfaces. The first is each member in turn, and the second is amorphous SiO₂ with 4.1 OH per nm²", "Selective deposition: each precursor, with no inhibitor, on two surfaces. The first is TiN(111), with a full layer of F in the places of the next N, and the second is amorphous SiO₂ with 4.1 OH per nm²"], "method": "Plane-wave PAW DFT, on periodic slabs. Learned potentials quenched any glass and proposed the poses and paths, and r²SCAN+rVV10 refined the lowest, so it gives the structures, bond lengths and charges. The other functionals' energies are single points on those structures, with hybrids only where the slab has a gap. A lower pose or path may exist, and only a few sorts of first reaction were searched.", "known_errors": "Such calculations failed our test of whether they predict a measured selectivity. A kinetic rule, which we fixed beforehand, turned their energies into a call of growth on one surface, on the other, or with no selectivity. It was right for 22 of 50 published cases (44%), where always saying “no selectivity” is right for 25. Of the 25 selective cases it got 6 and had 3 backwards, and it called 9 of the other 25 selective. Where all the functionals agreed it was right for 19 of 38. On 24 further cases it got 11, as does that same guess. This tests the slabs, the energies and that rule together, and says nothing of any one energy's accuracy. The simpler comparisons of rates that are given here weren't tested themselves, and neither they nor the methods' agreement should be read as a forecast of whether or where a film grows. Each surface is one small, ideal patch, which is taken to stay as it is. A rate is that of the most reactive site that was found, however scarce, so a face with few such sites can seem as reactive as one with many. Steps, grain boundaries, dirt, later reactions, the precursor's decomposition in the gas and the growth of nuclei are left out, so a ratio of first steps' rates isn't a film's selectivity. This method's transition states missed our check against measurements: r²SCAN+rVV10 put 18 of 19, mostly of small molecules on silicon and metals, lower against the gas than experiments do, and was off by 0.38 eV on average (76% of their mean size, or 3.7 decades in a rate at 250 °C), and rev-vdW-DF2 by 0.30 eV (59%). A second check judged r²SCAN+rVV10's mean errors by pass marks that we fixed beforehand. Its measurements are mostly of small molecules, and its desorptions mostly of weakly bound ones, near 200 K. The 55 free-energy barriers to desorption from metals were 22% off, mostly too high, which passes, but is no better than guessing one value for all (rev-vdW-DF2 was 30% off, mostly too low, and misses). Without Au and Ag r²SCAN+rVV10's error is 32%, which would miss. The 31 on bare oxides and graphite were 18% off, which passes (rev-vdW-DF2 was 29% off, and misses). The 20 prefactors of desorption were 1.5 decades off, mostly too high, which only just passes, but is no better than guessing one value for all. The 16 free-energy barriers to a first reaction on metals were 26% off, mostly too low, which misses (rev-vdW-DF2 was 26% off, mostly too low, and misses). The 14 free-energy barriers to a layer's decomposition on metals were 51% off, mostly too high, which misses, and is no better than guessing one value for all (rev-vdW-DF2 was 50% off, and misses). The worst was four times too high, in a perfect layer that left its fragments no free site, and 3 more layers gave no value. The 10 chances that a precursor reacts at a collision were 4.2 decades off, too high in 8, which misses, and is no better than guessing one value for all (rev-vdW-DF2 was 4.0 decades off, too high in 8, and misses). About half of those references are our estimates from the dose that saturates a face, whereas the calculation is for its best site. The 12 chances that H₂ or CH₄ reacts at a collision with a metal were 1.6 decades off, too high in 12, which passes (rev-vdW-DF2 was 1.0 decades off, too high in 10, and passes). The 43 full layers' densities were 27% off, which misses. On metals the outcome was right for 42 of 43 molecules that react on heating, and 18 of 27 that leave whole, which misses. Another 5 of its slowest cases hadn't ended. No rate was checked for a precursor of Mo, Ru or Hf, on a native oxide, or for any precursor on a layer. The SiO₂ slab isn't in its lowest form. The values here count from the slab as it was prepared, unless they say otherwise.", "definitions": "Energies are electronic ones, in eV, with no zero-point term. A binding energy, a top and a reaction energy count from the surface and the molecule apart, and are negative where they lie lower. A reaction's top is its highest saddle, or what stands in for one, and its products may lie higher still. Its barrier is that top above the whole molecule's bound state, as it's given. No barrier was searched between that state and the gas or a path's start, so the desorption barrier is taken as the binding's size. A reaction's values are those of the site where its path was followed, and its product may lie lower at another. A table of the fastest reaction's rates takes each method's own fastest at each temperature. A star marks what is bound to the surface, and ·H a molecule or ligand that has taken up a hydrogen.", "rates": {"about": "Rates are by transition-state theory, from each named method's energies on r²SCAN+rVV10's structures, with a value for each temperature. The spread is the range of the methods' logarithms. rev-vdW-DF2 and optB88-vdW are close kin, so their agreement shows little. Gases are ideal, with their translation, rigid rotation, symmetry number and spin. Calculated vibrations are r²SCAN+rVV10's harmonic ones, of the whole molecule and of the surface's light atoms that it engages. A small imaginary one counts as real, and any under 50 cm⁻¹ is raised to that. Estimated vibrations come from a rule of ours, which turns a gas's rigid motions into soft vibrations and is fitted to calculated ones, so their prefactors are only typical ones. On 919 calculated states, most of them outside that fit, it misses the free energy's thermal part by 12% on average (about 13-fold in a rate at 280 °C), and by far more with bulky ligands, so it's shifted to match a like calculated state where there is one. Every site is taken to cover 0.2 nm², to match the calculated one, to ignore its neighbours and to trap each molecule that strikes it while it's empty. Desorption follows from that by detailed balance. “At once” marks a constant over kT/h, about 10¹³ s⁻¹, where this theory fails and no spread is given. A reaction's rate is how fast an unreacted site is converted for good, if that were its only reaction. A product can fall back until its by-product leaves, or until a further step uses it up, which is assumed to take a second. Only the time that a site spends unreacted is counted, so a rate can exceed that step's. The rate includes the wait for a molecule, so it can't exceed the collisions, and methods that all reach that limit may still differ on the barrier. Tunnelling, other conformers and a weakly bound molecule's free gliding are left out, so the spread isn't the whole error. These are single steps on an ideal face, and not rates of growth.", "celsius": [150, 250, 350], "pressures_Pa": {"precursor": 10}}, "surfaces": {"F-covered TiN": {"is": "TiN(111), with a full layer of F in the places of the next N", "note": "The full, ordered layer is an idealised ending.", "work_function_eV": {"r²SCAN+rVV10": 4.31}}, "SiO₂": {"is": "amorphous SiO₂ with 4.1 OH per nm²", "note": "This is one patch of 1.5 nm² of one glass, whose sites differ from each other and from other patches'. It has strained small rings, and hollows about 5 Å deep.", "slab's_band_edges_from_the_vacuum_eV": {"r²SCAN+rVV10": {"highest_filled": -8.15, "lowest_empty": -1.93}, "HSE06-D3(BJ)": {"highest_filled": -9.09, "lowest_empty": -1.75}}}}, "precursor_on_the_clean_surfaces": {"F-covered TiN": {"cell": "0.93 nm², 108 atoms before the gas, 3×3 k-points and 570 eV", "whole_molecule": {"held_by": "no bond or hydrogen bond, going by distances", "shortest_distances_Å": {"its H to the face's F": 2.42}, "bader_charge_of_the_bound_molecule_e": 0.05, "binding_energy_eV": {"r²SCAN+rVV10": -0.74, "rev-vdW-DF2": -0.59, "optB88-vdW": -0.93, "spread": "0.34 eV (46%)"}, "vibrations": "calculated", "desorption": {"log10_prefactor_per_second_at_250_C": 18.8, "log10_rate_constant_per_second": {"r²SCAN+rVV10": [11.4, 12.8, "at once"], "rev-vdW-DF2": ["at once", "at once", "at once"], "optB88-vdW": [9.0, 10.9, 12.2]}}}, "fastest_reaction_by_r²SCAN+rVV10_at_250_C": {"equation": "F* + HfCp(NMe₂)₃ → NMe₂* + Hf(C₅H₅)F(NMe₂)₂", "doubts": ["Some of these results are doubtful; see the notes after them."], "sort": "a swap of its NMe₂ for the face's F", "lengths_at_its_top_Å": {"Hf–N, parting": 3.09, "Hf–F, forming": 2.24, "N–Ti, forming": 2.17}, "reaction_energy_with_the_by_product_in_the_gas_eV": {"r²SCAN+rVV10": 0.46, "rev-vdW-DF2": 0.58, "optB88-vdW": 0.53, "spread": "0.12 eV (26%)"}, "desorption_barrier_of_the_by_product_eV": {"r²SCAN+rVV10": 0.73, "rev-vdW-DF2": 0.57, "optB88-vdW": 0.9, "spread": "0.33 eV (45%)"}, "vibrations": "calculated", "log10_prefactor_per_second_at_250_C": 9.2, "notes_on_the_results": {"doubts": ["Another proposed path, which might be lower, came to nothing in DFT.", "On its path the molecule comes near its periodic image, so the values include that contact."]}}}, "SiO₂": {"cell": "1.45 nm², 101 atoms before the gas, 1×1 k-points and 540 eV", "doubts": ["Some of these results are doubtful; see the notes after them."], "whole_molecule": {"held_by": "1 hydrogen bond between its N and the face's H", "shortest_distances_Å": {"its N to the face's H": 1.6}, "its_most_stretched_bond": "Hf–N, by 5%", "bader_charge_of_the_bound_molecule_e": 0.15, "binding_energy_eV": {"r²SCAN+rVV10": -1.3, "rev-vdW-DF2": -1.15, "optB88-vdW": -1.51, "HSE06-D3(BJ)": -1.37, "ωB97M-V": -1.32, "spread": "0.36 eV (28%)"}, "vibrations": "calculated", "desorption": {"log10_prefactor_per_second_at_250_C": 20.6, "log10_rate_constant_per_second": {"r²SCAN+rVV10": [6.2, 9.0, 10.9], "rev-vdW-DF2": [8.0, 10.4, 12.0], "optB88-vdW": [3.7, 6.9, 9.1], "HSE06-D3(BJ)": [5.4, 8.3, 10.3], "ωB97M-V": [6.0, 8.8, 10.7], "spread": [4.3, 3.5, 2.9]}}}, "fastest_reaction_by_r²SCAN+rVV10_at_250_C": {"equation": "O–H* + HfCp(NMe₂)₃ → O–Hf(C₅H₅)(NMe₂)₂* + HNMe₂", "sort": "exchange of its NMe₂ with the face's O–H", "lengths_at_its_top_Å": {"O–H, parting": 1.85, "H–N, forming": 1.02, "Hf–O, forming": 2.92}, "reaction_energy_with_the_by_product_in_the_gas_eV": {"r²SCAN+rVV10": -1.74, "rev-vdW-DF2": -1.66, "optB88-vdW": -1.95, "HSE06-D3(BJ)": -1.9, "ωB97M-V": -1.85, "spread": "0.29 eV (17%)"}, "desorption_barrier_of_the_by_product_eV": {"r²SCAN+rVV10": 0.58, "rev-vdW-DF2": 0.46, "optB88-vdW": 0.57, "HSE06-D3(BJ)": 0.44, "ωB97M-V": 0.62, "spread": "0.18 eV (31%)"}, "vibrations": "calculated"}, "other_reactions": [{"equation": "O–H* + HfCp(NMe₂)₃ → O–Hf(NMe₂)₃* + CpH", "doubts": ["Some of these results are doubtful; see the notes after them."], "r²SCAN+rVV10": {"reaction_energy_with_the_by_product_in_the_gas_eV": -0.67}, "notes_on_the_results": {"doubts": ["Another proposed path, which might be lower, came to nothing in DFT."]}}], "notes_on_the_results": {"doubts": ["One of its paths starts from a minimum at about -1.8 eV in r²SCAN+rVV10, which lies below the bound molecule but wasn't counted as whole. A molecule that settles there is held more firmly, and may face higher barriers, than is given."]}}}, "comparison": {"about": "These are calculated steps on ideal slabs, and no forecast of whether or where a film grows, even where the methods agree. A rule that we built on such steps called 22 of 50 published cases of selective deposition rightly (44%), where always saying “no selectivity” gets 25. What follows comes from the same states as the rates above. The precursor's uptake is how often an empty site gains it for at least a second. Where the bound molecule stays that long, every collision is assumed to count, less any that a calculated saddle before that state turns back. Otherwise it's the collisions times the chance of its likeliest reaction that leaves its central atom there. It has a range where a product can fall back or carry that atom off, or where the whole molecule, if it ignored its neighbours, would fill most sites but leaves within a second, as the further step that uses that state up takes a second or no time. Where r²SCAN+rVV10 has a by-product leave within that second, its calculated exit is the further step, and gives no range.", "at_250_C": "By r²SCAN+rVV10, on F-covered TiN the precursor soon desorbs, and has no reaction, as far as our few DFT runs show, that leaves its central atom there. On SiO₂ the precursor is taken up by reacting (O–H* + HfCp(NMe₂)₃ → O–Hf(C₅H₅)(NMe₂)₂* + HNMe₂), at about 10^4 s⁻¹."}, "run_times": {"about": "Measured hours of all the calculations that this pair draws on, most of which other records share. A card is a GPU.", "programs": ["dft", "dft", "PET-MAD-S 1.6.0", "dft-python", "simple-dftd3 1.7"], "r²SCAN+rVV10": {"core_hours": 892.43, "card_hours": 0.39}, "rev-vdW-DF2": {"core_hours": 30.37}, "optB88-vdW": {"core_hours": 25.02}, "HSE06-D3(BJ)": {"core_hours": 2.48, "card_hours": 0.08}, "ωB97M-V": {"core_hours": 16.42, "card_hours": 0.17}, "searches, and other runs": {"core_hours": 121.18, "card_hours": 0.08}}}